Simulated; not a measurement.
{"formula": "MgCd3O4", "space_group": "Pmmm", "property": "point defect", "of": {"defect": "Cl on O's site", "site": ["O", "2s", 0.5, 0, 0.2247]}, "method": {"name": "r²SCAN supercell at one k-point, searched from several starting structures in PBEsol, relaxed in VASP, given its energies by single points in our DFT code, corrected for its size, and set against HSE06's band edges", "program": "VASP 6.6.1 for the supercells' structures, with our DFT code for their energies, our DFT code for the band edges and the permittivity, and pydefect 0.10.1 for the correction", "known_error": "Twenty donors' levels were 0.15 eV from measured ones on average, but the seven deeper than 0.1 eV were 0.4 off and the worst 1.4; formation energies were 0.5 eV off for Schottky and Frenkel pairs, nearly all in halides, and a like calculation of neutral oxygen vacancies was 0.8 eV off. All those tests but the oxygen vacancies' had VASP's energies for the supercells, and not our DFT code's. The cells weren't relaxed again in our DFT code, which would usually change the energies only slightly."}, "notes": ["Charges from +1 to −1 were calculated, in a supercell of 80 atoms whose images lie 10.3 Å apart. There, at one mean-value k-point, away from Γ, VASP relaxed twelve defect structures with PBEsol, and then, with r²SCAN, the best at each charge that the defect held. A relaxation stops, often at its first step in the second functional, once it is predicted to gain under 4 meV more in the first or 8 meV in the second, and that gain is counted. One that runs out of steps may have up to 50 meV left. The size correction (after Kumagai and Oba) uses a static permittivity of 17 to 71 by axis. Of three sites it is on the one that is lowest at a charge of +1, by 0.20 and 0.46 eV in PBEsol. Its other charges were started only there, and on another site its levels may differ.", "Only the nearest neighbours are listed, so longer bonds may be left out.", "The remaining notes are on the crystal's structure and ground state.", "The gap of an oxide of Zn, Cd, In or tetravalent Sn in r²SCAN is often half the real one."], "caution": "Some of these results are doubtful; see the notes after them.", "structure": {"cell": {"a": 3.233, "b": 4.614, "c": 6.56}, "sites": [["Mg", "1a", 0, 0, 0], ["Cd", "1c", 0, 0, 0.5], ["Cd", "2t", 0.5, 0.5, 0.2448], ["O", "1e", 0, 0.5, 0], ["O", "1g", 0, 0.5, 0.5], ["O", "2s", 0.5, 0, 0.2247]], "relaxed_in": "r²SCAN", "starting_structure": "a calculated one from the Open Quantum Materials Database"}, "values": {"host_band_gap_eV": 1.29, "stable_charges": [1, 0], "further_charges_may_be_stable": true, "transition_levels": [{"charges": "+1/0", "above_valence_band_eV": 1.28, "below_conduction_band_eV": 0.0, "kind": "shallow donor"}], "formation_energy_with_fermi_level_at_valence_band_top_eV": {"+1": -0.34, "0": 0.94}, "formation_energy_with_fermi_level_in_mid_gap_eV": 0.3, "growth_for_these_energies": {"favours_the_defect": "most", "chemical_potentials_from_elements_at_0_K_eV": {"Cl": -2.08, "O": -2.51}, "in_equilibrium_with": ["the phases into which the crystal would decompose, in its place", "elemental Cd", "solid CdO from the Materials Project", "solid Cd₃O₂Cl₂ from the Materials Project"]}}, "ground_state": {"method": "r²SCAN", "program": "our DFT code", "energy_above_hull_meV_per_atom": 66, "magnetic_order": "none"}, "notes_on_the_results": {"notes": ["Aligned by the mean electrostatic potential, HSE06's valence-band top lies 0.72 eV below r²SCAN's, and its conduction-band bottom 0.12 eV above r²SCAN's, whose gap is 0.44 eV with the supercell's settings. Unless it is said below, a deep level stays put while those edges move, so its depth changes by that edge's shift.", "The formation energies and levels are from single points in our DFT code with r²SCAN, at the same k-point, on the structures that VASP relaxed: the perfect cell's and the defect's at a charge of +1. The elements' energies are our DFT code's too, as the chemical potentials are. The structures, the spins, the orbitals that decide which states count and the band masses are VASP's. So are r²SCAN's own gap and band edges above.", "The level (+1/0) is shallow: no deeper state of its electron was found by a search that began in PBEsol, and a hydrogen-like model with a calculated band mass of 0.19 free-electron masses binds it by under 0.01 eV.", "At a charge of +1, it has 2 Mg at 2.50 Å and 4 Cd at 2.53 to 2.61 Å, where O had 2 Mg at 2.19 Å and 4 Cd at 2.31 to 2.42 Å.", "These energies put the crystal 66 meV per atom above its competing phases of other formulas, so it is taken as level with them, which narrows the chemical potentials' range or fixes them.", "At a charge of −1 the extra electrons spread widely from each of the search's usual starting structures that settled in PBEsol, whose conduction band lies too low. So four distorted starting structures were relaxed again at a k-point where that band lies 1.06 eV higher. None gave a settled structure with those electrons localised in the gap. A DX centre isn't ruled out.", "Cl₂ and O₂ are taken as no richer than at 1000 K and 1 bar, and all else is at 0 K. With the Fermi level less than 0.34 eV above the valence-band top its energy is below zero, so it would form until it had pushed the Fermi level back. No growth is in equilibrium with so unstable a crystal. Its own atoms' chemical potentials are on average 0.07 eV higher than those that are used, and one element's may be many times that, which would shift the formation energies, but not the levels. The supercell's shape and volume were held, and the strain around this Cl reaches its images, so the formation energies may be too high or too low.", "Another form of this crystal is 5 meV per atom lower, so this one may be unstable to a distortion that this supercell can't hold."]}, "run_times": {"this_property": ["Our DFT code, r²SCAN single point (8 atoms, 96 k-points): 7 s on 4 vCPUs (Intel Xeon).", "Our DFT code, HSE06 single point with band energies (8 atoms, 144 k-points, bands at 3 k-points): 56 s on 16 vCPUs (Intel Xeon).", "Our DFT code, r²SCAN single point with band energies (8 atoms, 250 k-points, bands at 4 k-points): 12 s on 4 vCPUs (Intel Xeon).", "Our DFT code, r²SCAN DFPT Γ-point phonons, permittivity and Born charges with their ground state (8 atoms, 360 k-points, further k-points of its own for the field's response): 77 s on 16 vCPUs (Intel Xeon).", "Our DFT code, r²SCAN DFPT Γ-point phonons with their ground state (8 atoms, 1,540 k-points): 74 s on 16 vCPUs (Intel Xeon).", "pydefect, finite-size charge corrections, 11 runs: 2 to 3 s each on 4 vCPUs (AMD EPYC), summing to 32 s.", "Our DFT code, r²SCAN single point, 2 runs (80 atoms, 1 k-point): 37 s (charged cell) and 55 s on 4 vCPUs (Intel Xeon).", "Its runs, timed or not, include those on the perfect crystal, and any on an element, but not those behind its hull of competing phases."]}}